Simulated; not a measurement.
{"material": "amorphous La₂O₃", "defect": "Mn in place of La", "method": "These results are calculated by density functional theory, in the hybrid HSE06 unless a key names another functional. The film is modelled by 6 periodic cells, with no surface, which were chosen from 9 for a low energy and a wide gap. First the learned potential PET-MAD-S 1.6 quenched them from the melt at about 400 K/ps, with springs to keep hot anions from pairing. r²SCAN then aged each by keeping whichever of over 100 local disturbances lowered it, and r²SCAN+rVV10 relaxed it to zero stress. Plain r²SCAN then relaxed its atoms once more. Each site is a random La atom of a cell. The film only relaxes about the defect, and isn't melted or annealed with it, so an impurity that was there during growth may be bonded otherwise. Our plane-wave PAW DFT code relaxed each charge at fixed volume and spin, first in r²SCAN (500 eV) from distorted starts and from the neighbouring charges' structures, and then in HSE06 (450 eV) from the best of those, and at some sites also from the bond that two holes make in the cell with nothing added, at Γ. Spin–orbit coupling and zero-point motion are left out. Charged cells have Kumagai and Oba's correction, and vertical levels that of Gake et al., both in our own code, with the film's dielectric constants from perturbation theory in r²SCAN, at Γ in one to three of its cells. A carrier that is trapped away from the defect gets a point charge of its own, even in a neutral cell. Where such a neutral has one pair and no spin, the defect's point charge is shifted by the dipole of the ions' moves. With a distant carrier the correction is rough, and can be off by more than the error stated below.", "known_error": "In our tests, mostly on vacancies, H and main-group guests in oxides and nitrides, a site's thermodynamic level in HSE06 moved by 0.05 eV in VASP at the same structures (root mean square), by 0.2 in a cell four times as large, and by 0.2 with 60% more starts, which moved a mean of six sites by 0.1. Most hardly moved, and a few by 1 eV or more. Those starts moved HSE06's vertical levels by 0.4 eV, and formation energies in both HSE06 and r²SCAN by 0.2, apart from two sites in Si₃N₄. Where we compared them, HSE06's gaps of such cells lay from about 1.5 eV under measured ones (SiO₂ and AlN) to about 1 over (Nb₂O₅), so whether a level near an edge is in a real film's gap isn't settled.", "check_against_measurements": "In HSE06, eleven vertical levels in amorphous oxides were 0.9 eV from measured absorption, photoemission and detrapping energies (root mean square), which misses our bar of 0.6, though an absorption also has the attraction that these leave out. The error in a change was 1.2 eV, against 2.1 for predicting none. HSE06's thermodynamic levels in two silicate glasses failed against redox potentials in melts: under 80% of pairs were in order, and changes were worse than predicting none. A melt compensates each charge and these cells don't, and the errors follow the defect's charge, by about 1 eV for each unit.", "definitions": "A level is the Fermi level at which two relaxed charges are equal in energy, whatever barrier lies between them. A vertical level keeps the atoms of its first charge, and has no attraction between electron and hole. Each method's edges are its own highest filled and lowest empty levels of the same cell with nothing added. They can be tail states, and they and the film's own traps can lie on the miscoordinated atoms that a fast quench leaves. U is the level at which a charge gains an electron less that at which it loses one. It is given only at sites where every carrier is on or beside the defect, and the spin on the Mn changes in both steps with no bond between anions made or broken, so its mean needn't be the difference of the mean levels. A carrier counts as spread if under about half of it lies in a sphere of 15 atoms' volume. So small a cell can't hold a shallow, hydrogen-like state. A state with no unpaired electron is spin-restricted. Each method has its own state of each charge, which is the lowest that it found before any correction, except that one with a spread carrier has to be 0.7 eV lower to count, and one with a carrier trapped elsewhere 0.5 eV. Charges that weren't tried can be lower, as the film itself can trap further carriers. A bond is any contact within 0.45 Å of the covalent radii's sum that no third atom bridges at over 80°. But two cations, or two anions, that have two N or O neighbours in common count as bonded only if they share a filled orbital near the gap. Formation energies have the Fermi level at the method's own valence edge, and exchange atoms with δ-Mn and double hcp La. They leave out what the glass itself gained, where undoing the defect shows a gain. If the Mn held all the change, its formal valence would be the charge plus 3. An atom's spin or share is that in its Voronoi cell. Where a state lists contacts between the film's cations, two that have an N or O neighbour in common appear only if they share a filled orbital near the gap. A real bond can be missing from that list.", "charges_tried": ["+2", "+1", "0", "−1"], "site": "2 of 6", "place_angstrom": [11.72, 5.11, 2.46], "bonds_of_the_La_that_was_there_in_r2scan": "O at 2.37, O at 2.42, O at 2.48, O at 2.54, O at 2.68, O at 2.69, O at 3.04 Å", "the_host_cells_atoms_by_number_of_bonds_in_r2scan": {"La": {"5": 3, "6": 22, "7": 17}, "O": {"3": 2, "4": 45, "5": 16}}, "structure_before_relaxing_made_from_the_r2scan_host": {"lattice_angstrom": [[12.335, 0.01, 0.877], [-0.002, 11.913, -0.196], [0.878, -0.191, 12.396]], "positions_angstrom": {"La1": [-0.55, 11.29, 6.89], "La2": [0.9, 1.71, 1.1], "La3": [11.91, 8.24, 10.0], "La4": [2.47, 1.95, 6.88], "La5": [9.35, 4.81, 5.57], "La6": [5.28, 7.83, 4.28], "La7": [2.35, 6.82, 10.93], "La8": [1.89, 8.21, 2.51], "La9": [5.73, 7.85, 12.79], "La10": [8.53, 6.84, 8.87], "La11": [2.26, 8.27, 6.53], "La12": [7.99, 1.18, 5.45], "La13": [11.58, 1.24, 11.37], "La14": [8.39, 9.95, 6.96], "La15": [6.01, 4.24, 5.28], "La16": [12.45, 4.73, 8.74], "La17": [10.78, 10.87, 4.15], "La18": [6.68, 4.96, 1.93], "La19": [8.9, 7.6, 3.57], "La20": [12.09, 2.6, 5.4], "La21": [7.6, 1.67, 12.26], "La22": [9.28, 2.29, 2.24], "La23": [8.81, 10.61, 10.52], "La24": [4.78, 1.64, 3.23], "La25": [5.71, 0.94, 9.25], "La26": [4.99, 11.0, 5.89], "La27": [4.18, 5.23, 8.03], "La28": [11.47, 10.15, 0.89], "La29": [1.86, 11.37, 3.78], "La30": [7.36, 10.86, 2.18], "La31": [6.46, 4.61, 10.71], "La32": [4.02, 11.33, 0.02], "La33": [5.31, 8.68, 8.92], "La34": [8.42, 8.11, 0.33], "La35": [2.36, 10.85, 9.66], "La36": [3.16, 4.82, 1.18], "La37": [2.68, 2.66, 10.33], "La38": [10.42, 4.86, 11.69], "La39": [9.26, 2.66, 8.71], "La40": [11.43, 7.8, 6.16], "La41": [2.6, 4.99, 4.57], "O42": [13.7, 0.99, 9.83], "O43": [10.68, 9.62, 11.58], "O44": [9.04, 0.3, 3.48], "O45": [5.75, 0.48, 1.49], "O46": [4.12, 3.51, 6.28], "O47": [9.9, 0.02, 6.37], "O48": [3.83, 12.54, 10.68], "O49": [4.22, 10.81, 8.15], "O50": [10.41, 9.34, 8.23], "O51": [6.82, 8.51, 2.63], "O52": [7.16, 2.91, 3.63], "O53": [9.44, 6.22, 1.58], "O54": [1.07, 9.84, 7.94], "O55": [4.53, 5.93, 11.65], "O56": [6.68, -0.18, 10.95], "O57": [13.6, 3.72, 6.82], "O58": [6.92, 11.98, 7.09], "O59": [12.28, 0.83, 3.84], "O60": [8.77, 4.7, 9.81], "O61": [4.46, 9.42, 14.0], "O62": [2.85, 0.79, 2.04], "O63": [1.49, 7.08, 4.57], "O64": [8.97, 3.46, 13.06], "O65": [13.6, 8.9, 11.7], "O66": [9.36, 6.72, 6.78], "O67": [0.82, 0.82, 5.74], "O68": [2.44, 3.52, 12.39], "O69": [7.61, 9.08, 9.07], "O70": [3.99, 6.8, 2.36], "O71": [4.2, 6.32, 5.82], "O72": [7.81, 3.28, 6.62], "O73": [9.55, 9.46, 2.18], "O74": [2.21, 4.11, 8.59], "O75": [9.97, 7.04, 10.69], "O76": [10.15, 0.45, 9.63], "O77": [0.04, 12.14, -0.8], "O78": [4.74, 3.26, 9.47], "O79": [6.17, 6.3, 8.95], "O80": [8.75, 0.69, 0.34], "O81": [6.63, 6.41, 0.06], "O82": [4.5, 4.07, 3.35], "O83": [7.11, 6.02, 4.21], "O84": [11.06, 3.02, 0.91], "O85": [7.36, 2.37, 10.06], "O86": [0.24, 6.95, 7.19], "O87": [5.2, 3.7, 0.49], "O88": [6.73, 9.67, 0.01], "O89": [1.15, 6.62, 0.94], "O90": [3.41, 9.48, 4.81], "O91": [10.41, 3.51, 3.92], "O92": [3.61, 9.33, -1.38], "O93": [6.29, -0.03, 4.3], "O94": [11.18, 3.22, 10.17], "O95": [3.25, 7.37, 8.6], "O96": [12.62, 5.98, 11.01], "O97": [12.51, -1.95, 6.03], "O98": [9.59, 9.13, 5.15], "O99": [1.11, 3.88, 2.87], "O100": [6.24, 9.04, 6.2], "O101": [10.73, 3.74, 7.1], "O102": [12.7, 9.93, 2.89], "O103": [10.87, 6.38, 4.28], "O104": [3.54, 0.73, 5.07], "Mn105": [11.72, 5.11, 2.46]}}, "gap_in_hse06_ev": 4.82, "gap_in_r2scan_ev": 3.8, "levels": [{"charges": "+2/+1", "above_valence_edge_in_hse06_ev": 0.35, "below_conduction_edge_in_hse06_ev": 4.48, "above_valence_edge_in_r2scan_ev": 0.08, "notes_on_hse06": ["Here the spin changes on the atoms beside the Mn, and hardly on the Mn itself."]}, {"charges": "+1/0", "above_valence_edge_in_hse06_ev": 1.73, "below_conduction_edge_in_hse06_ev": 3.09, "above_valence_edge_in_r2scan_ev": 1.53}, {"charges": "0/−1", "above_valence_edge_in_hse06_ev": 2.55, "below_conduction_edge_in_hse06_ev": 2.27, "above_valence_edge_in_r2scan_ev": 2.23}], "vertical_levels": [{"from_charge": "+2", "to_charge": "+1", "above_valence_edge_in_hse06_ev": 1.98, "below_conduction_edge_in_hse06_ev": 2.84}, {"from_charge": "+1", "to_charge": "+2", "above_valence_edge_in_hse06_ev": 0.12, "below_conduction_edge_in_hse06_ev": 4.7}, {"from_charge": "+1", "to_charge": "0", "above_valence_edge_in_hse06_ev": 3.34, "below_conduction_edge_in_hse06_ev": 1.49}, {"from_charge": "0", "to_charge": "+1", "above_valence_edge_in_hse06_ev": 0.31, "below_conduction_edge_in_hse06_ev": 4.51}, {"from_charge": "0", "to_charge": "−1", "above_valence_edge_in_hse06_ev": 4.23, "below_conduction_edge_in_hse06_ev": 0.6}, {"from_charge": "−1", "to_charge": "0", "above_valence_edge_in_hse06_ev": 0.97, "below_conduction_edge_in_hse06_ev": 3.86}], "u_by_charge_in_hse06_ev": {"0": 0.82}, "states_in_hse06": [{"charge": "+2", "unpaired_electrons": 4, "carriers": "on or beside the defect", "lowest_of_the_charges_tried_at_fermi_levels": "below 0.35 eV", "formation_energy_in_r2scan_ev": 2.61, "correction_included_in_hse06_ev": -0.06, "bonds_of_the_added_Mn": "O at 1.70, O at 1.74, O at 1.79, O at 1.89 Å", "atoms_with_most_spin": [{"atom": "Mn105", "spin": 2.74}, {"atom": "O84", "spin": 0.55, "from_the_added_atom_angstrom": 1.9, "bonds": "Mn at 1.89, La at 2.45, La at 2.49 Å"}, {"atom": "O64", "spin": 0.5, "from_the_added_atom_angstrom": 3.4, "bonds": "La at 2.47, La at 2.50, La at 2.58, La at 2.61 Å"}], "other_minima": [{"uncorrected_energy_over_this_in_hse06_ev": 0.04, "unpaired_electrons": 4, "carriers": "some trapped elsewhere in the film"}, {"uncorrected_energy_over_this_in_hse06_ev": 0.09, "unpaired_electrons": 0}], "unpaired_electrons_tried_in_either_method": [0, 2, 4], "starts": {"HSE06": 3, "r²SCAN": 20}, "largest_force_ev_per_angstrom": 0.049, "relaxed_positions_of_atoms_that_moved_over_0.15_angstrom": {"La1": [-0.23, 11.21, 6.88], "La2": [1.4, 1.44, 1.31], "La3": [11.9, 8.39, 9.95], "La4": [2.7, 1.82, 6.63], "La6": [4.93, 7.66, 4.21], "La7": [2.09, 6.58, 10.88], "La8": [1.18, 7.81, 2.24], "La9": [5.42, 7.82, 13.17], "La10": [8.61, 7.09, 8.81], "La11": [2.31, 7.94, 6.64], "La12": [8.07, 1.46, 5.25], "La13": [11.56, 0.95, 11.14], "La14": [8.65, 10.29, 6.97], "La15": [5.93, 4.34, 5.67], "La17": [11.05, 11.04, 4.19], "La18": [6.73, 4.96, 2.24], "La19": [8.38, 7.97, 4.09], "La20": [11.81, 2.3, 5.74], "La21": [7.85, 1.78, 12.28], "La22": [10.12, 2.04, 2.21], "La24": [4.67, 1.64, 3.36], "La25": [5.85, 0.9, 9.14], "La26": [5.35, 10.87, 5.89], "La27": [4.18, 5.19, 8.39], "La28": [11.32, 10.23, 0.79], "La29": [2.32, 10.7, 3.84], "La30": [7.49, 11.16, 2.11], "La31": [6.68, 4.79, 10.81], "La32": [4.39, 11.39, -0.08], "La33": [5.37, 8.66, 9.22], "La34": [7.99, 8.07, 0.55], "La35": [2.5, 10.72, 9.59], "La36": [3.27, 4.54, 0.86], "La37": [2.72, 2.57, 10.21], "La41": [2.58, 4.78, 4.41], "O42": [13.67, 0.76, 9.85], "O43": [11.36, 10.52, 10.97], "O44": [9.2, 0.34, 3.47], "O45": [5.87, 0.74, 1.46], "O46": [4.05, 3.15, 5.28], "O47": [10.26, 0.39, 6.36], "O48": [3.83, 12.41, 10.81], "O49": [4.51, 10.71, 8.29], "O50": [10.57, 9.37, 8.06], "O51": [6.51, 8.2, 2.56], "O52": [6.59, 3.13, 3.87], "O53": [9.0, 6.32, 1.92], "O54": [1.29, 9.7, 7.88], "O55": [4.31, 4.74, 10.74], "O56": [6.89, -0.02, 10.98], "O58": [7.11, 12.15, 7.01], "O59": [12.0, 1.3, 3.65], "O60": [8.94, 5.0, 9.92], "O61": [4.23, 8.6, 14.96], "O62": [3.11, 0.1, 2.13], "O63": [1.41, 6.92, 4.39], "O64": [9.4, 3.4, 13.31], "O66": [9.28, 6.96, 6.65], "O67": [0.92, 0.64, 5.63], "O68": [2.43, 3.09, 12.36], "O69": [7.63, 9.29, 8.9], "O70": [2.46, 6.8, 0.56], "O71": [4.02, 6.08, 6.02], "O72": [7.81, 3.43, 6.73], "O73": [9.34, 9.49, 1.91], "O74": [2.1, 4.51, 8.98], "O75": [9.66, 8.02, 10.76], "O76": [9.81, 0.56, 9.63], "O77": [-0.52, 12.53, -0.28], "O78": [4.29, 2.56, 8.4], "O79": [6.3, 6.42, 9.03], "O80": [8.75, 0.57, 0.5], "O81": [6.28, 6.45, 0.18], "O82": [4.44, 5.7, 2.85], "O83": [7.15, 5.92, 4.5], "O84": [10.69, 4.31, 1.36], "O85": [7.24, 2.63, 10.06], "O87": [5.47, 3.73, 0.6], "O88": [6.57, 9.85, 0.15], "O89": [-0.47, 6.71, 0.71], "O90": [3.64, 9.3, 5.33], "O91": [9.86, 3.04, 4.36], "O92": [3.8, 9.3, -1.08], "O93": [6.41, 0.11, 4.27], "O95": [3.32, 7.34, 8.82], "O96": [12.26, 6.16, 10.84], "O97": [12.65, -2.07, 6.0], "O98": [9.79, 9.42, 5.15], "O99": [2.61, 3.14, 2.65], "O100": [6.84, 9.1, 5.51], "O101": [10.69, 3.86, 7.23], "O103": [10.64, 6.49, 4.07], "O104": [3.7, 0.32, 5.13], "Mn105": [10.62, 5.9, 2.38]}}, {"charge": "+1", "unpaired_electrons": 3, "carriers": "on or beside the defect", "lowest_of_the_charges_tried_at_fermi_levels": "above 0.35 eV and below 1.73 eV", "formation_energy_in_r2scan_ev": 2.69, "correction_included_in_hse06_ev": -0.08, "bonds_of_the_added_Mn": "O at 1.74, O at 1.75, O at 1.77, O at 1.85 Å", "atoms_with_most_spin": [{"atom": "Mn105", "spin": 2.73}], "unpaired_electrons_tried_in_either_method": [1, 3], "starts": {"HSE06": 2, "r²SCAN": 14}, "largest_force_ev_per_angstrom": 0.04, "relaxed_positions_of_atoms_that_moved_over_0.15_angstrom": {"La1": [-0.15, 11.26, 6.92], "La2": [1.35, 1.41, 1.32], "La3": [11.85, 8.38, 9.98], "La4": [2.74, 1.88, 6.63], "La5": [9.41, 4.99, 5.56], "La6": [4.81, 7.74, 4.15], "La7": [2.05, 6.6, 10.94], "La8": [1.16, 7.95, 2.3], "La9": [5.4, 7.77, 13.12], "La10": [8.61, 7.14, 8.8], "La11": [2.3, 7.93, 6.64], "La12": [8.03, 1.59, 5.18], "La13": [11.41, 0.84, 11.17], "La14": [8.83, 10.67, 7.22], "La15": [5.96, 4.49, 5.65], "La17": [10.92, 11.14, 4.13], "La18": [6.77, 4.99, 2.2], "La19": [8.31, 8.07, 4.18], "La20": [11.83, 2.36, 5.75], "La21": [7.74, 1.84, 12.27], "La22": [10.15, 2.33, 2.21], "La23": [8.78, 10.5, 10.71], "La24": [4.65, 1.7, 3.37], "La26": [5.37, 10.88, 5.87], "La27": [4.12, 5.2, 8.47], "La29": [2.27, 10.81, 3.88], "La30": [7.48, 11.27, 2.08], "La31": [6.69, 4.84, 10.79], "La32": [4.33, 11.36, -0.03], "La33": [5.37, 8.66, 9.19], "La34": [8.0, 8.09, 0.62], "La35": [2.49, 10.65, 9.6], "La36": [3.22, 4.55, 0.88], "La37": [2.51, 2.45, 10.21], "La38": [10.5, 4.82, 11.82], "La39": [9.18, 2.8, 8.72], "La40": [11.38, 8.0, 6.19], "La41": [2.59, 4.83, 4.44], "O42": [13.58, 0.68, 9.86], "O43": [11.31, 10.44, 11.06], "O44": [9.16, 0.56, 3.35], "O45": [5.79, 0.78, 1.47], "O46": [4.08, 3.22, 5.33], "O47": [10.26, 0.56, 6.31], "O48": [3.73, 12.35, 10.83], "O49": [4.51, 10.7, 8.27], "O50": [10.64, 9.38, 8.08], "O51": [6.49, 8.02, 2.53], "O52": [6.57, 3.16, 3.87], "O53": [9.04, 6.3, 1.79], "O54": [1.26, 9.69, 7.87], "O55": [4.33, 5.07, 10.82], "O56": [6.78, -0.05, 10.98], "O58": [7.06, 12.28, 7.01], "O59": [11.97, 1.37, 3.67], "O60": [8.97, 5.01, 9.91], "O61": [4.25, 8.7, 14.88], "O62": [3.08, 0.16, 2.17], "O63": [1.51, 7.01, 4.42], "O64": [9.28, 3.34, 13.26], "O66": [9.26, 7.04, 6.62], "O67": [0.97, 0.7, 5.65], "O68": [2.49, 3.03, 12.33], "O69": [7.61, 9.34, 8.85], "O70": [2.35, 6.8, 0.67], "O71": [4.02, 6.13, 6.06], "O72": [7.84, 3.55, 6.69], "O73": [9.3, 9.58, 2.05], "O74": [2.04, 4.52, 9.1], "O75": [9.57, 8.1, 10.77], "O76": [9.81, 0.36, 9.37], "O77": [-0.6, 12.58, -0.28], "O78": [4.18, 2.57, 8.53], "O79": [6.31, 6.44, 8.96], "O80": [8.58, 0.47, 0.27], "O81": [6.34, 6.47, 0.13], "O82": [4.44, 5.66, 2.89], "O83": [7.34, 5.88, 4.48], "O84": [11.04, 4.6, 1.51], "O85": [7.21, 2.64, 10.01], "O87": [5.39, 3.8, 0.56], "O88": [6.48, 9.85, 0.23], "O89": [-0.6, 7.35, 0.69], "O90": [3.54, 9.4, 5.33], "O91": [9.88, 3.14, 4.34], "O92": [3.78, 9.27, -1.1], "O93": [6.42, 0.13, 4.26], "O94": [11.14, 3.13, 10.35], "O95": [3.28, 7.36, 8.83], "O96": [12.19, 6.16, 10.9], "O98": [9.62, 9.65, 5.29], "O99": [2.55, 3.16, 2.7], "O100": [6.52, 8.96, 5.34], "O101": [10.7, 3.9, 7.26], "O102": [12.7, 10.18, 2.79], "O103": [10.77, 6.71, 4.06], "O104": [3.73, 0.38, 5.15], "Mn105": [10.73, 6.14, 2.29]}}, {"charge": "0", "unpaired_electrons": 4, "carriers": "on or beside the defect", "lowest_of_the_charges_tried_at_fermi_levels": "above 1.73 eV and below 2.55 eV", "formation_energy_in_r2scan_ev": 4.22, "bonds_of_the_added_Mn": "O at 1.83, O at 1.89, O at 1.90, O at 1.92 Å", "atoms_with_most_spin": [{"atom": "Mn105", "spin": 3.65}], "unpaired_electrons_tried_in_either_method": [0, 2, 4], "starts": {"HSE06": 1, "r²SCAN": 18}, "largest_force_ev_per_angstrom": 0.034, "relaxed_positions_of_atoms_that_moved_over_0.15_angstrom": {"La1": [-0.29, 11.25, 6.91], "La2": [1.37, 1.39, 1.34], "La3": [11.89, 8.38, 9.94], "La4": [2.69, 1.86, 6.66], "La5": [9.34, 4.96, 5.61], "La6": [4.96, 7.67, 4.23], "La7": [1.96, 6.62, 11.08], "La8": [1.21, 7.89, 2.27], "La9": [5.46, 7.82, 13.21], "La10": [8.61, 7.06, 8.88], "La11": [2.31, 7.93, 6.65], "La12": [8.08, 1.49, 5.22], "La13": [11.53, 0.9, 11.19], "La14": [8.62, 10.25, 6.98], "La15": [5.94, 4.37, 5.7], "La17": [11.0, 11.12, 4.14], "La18": [6.81, 4.9, 2.23], "La19": [8.43, 7.97, 4.04], "La20": [11.81, 2.35, 5.77], "La21": [7.8, 1.76, 12.28], "La22": [10.16, 2.31, 2.23], "La23": [8.88, 10.52, 10.64], "La24": [4.66, 1.65, 3.38], "La25": [5.84, 0.86, 9.13], "La26": [5.36, 10.87, 5.88], "La27": [4.13, 5.22, 8.46], "La29": [2.31, 10.73, 3.87], "La30": [7.51, 11.17, 2.08], "La31": [6.68, 4.75, 10.84], "La32": [4.37, 11.36, -0.07], "La33": [5.36, 8.65, 9.25], "La34": [8.02, 8.02, 0.57], "La35": [2.47, 10.71, 9.55], "La36": [3.27, 4.52, 0.9], "La37": [2.72, 2.54, 10.25], "La38": [10.55, 4.78, 11.89], "La41": [2.6, 4.81, 4.43], "O42": [13.66, 0.75, 9.88], "O43": [11.43, 10.5, 10.96], "O44": [9.19, 0.47, 3.37], "O45": [5.84, 0.72, 1.48], "O46": [4.05, 3.17, 5.31], "O47": [10.26, 0.46, 6.3], "O48": [3.81, 12.36, 10.81], "O49": [4.51, 10.68, 8.28], "O50": [10.57, 9.39, 8.05], "O51": [6.52, 8.21, 2.57], "O52": [6.6, 3.11, 3.91], "O53": [8.88, 6.23, 1.91], "O54": [1.26, 9.71, 7.84], "O55": [4.3, 4.67, 10.76], "O56": [6.84, -0.1, 10.95], "O58": [7.11, 12.15, 7.0], "O59": [12.0, 1.39, 3.69], "O60": [8.94, 4.98, 9.99], "O61": [4.28, 8.66, 14.97], "O62": [3.11, 0.11, 2.17], "O63": [1.44, 6.95, 4.43], "O64": [9.29, 3.26, 13.28], "O66": [9.28, 7.0, 6.72], "O67": [0.91, 0.69, 5.69], "O68": [2.5, 3.0, 12.39], "O69": [7.6, 9.24, 8.88], "O70": [2.51, 6.79, 0.64], "O71": [4.04, 6.1, 6.05], "O72": [7.83, 3.46, 6.73], "O73": [9.34, 9.48, 1.96], "O74": [2.06, 4.41, 8.95], "O75": [9.64, 8.11, 10.77], "O76": [9.9, 0.5, 9.51], "O77": [-0.56, 12.52, -0.22], "O78": [4.29, 2.51, 8.42], "O79": [6.28, 6.4, 9.07], "O80": [8.63, 0.39, 0.3], "O81": [6.28, 6.44, 0.19], "O82": [4.46, 5.7, 2.92], "O83": [7.19, 5.92, 4.54], "O84": [11.03, 4.5, 1.39], "O85": [7.23, 2.59, 10.04], "O87": [5.42, 3.71, 0.61], "O88": [6.55, 9.81, 0.18], "O89": [-0.31, 7.17, 0.66], "O90": [3.63, 9.31, 5.35], "O91": [9.87, 3.13, 4.36], "O92": [3.8, 9.27, -1.05], "O93": [6.42, 0.1, 4.27], "O94": [11.16, 3.16, 10.34], "O95": [3.31, 7.35, 8.82], "O96": [12.2, 6.15, 10.89], "O98": [9.76, 9.49, 5.14], "O99": [2.61, 3.13, 2.71], "O100": [6.81, 9.09, 5.51], "O101": [10.68, 3.9, 7.27], "O102": [12.74, 10.14, 2.78], "O103": [10.64, 6.67, 4.12], "O104": [3.69, 0.34, 5.16], "Mn105": [10.75, 6.03, 2.34]}}, {"charge": "−1", "unpaired_electrons": 5, "carriers": "on or beside the defect", "lowest_of_the_charges_tried_at_fermi_levels": "above 2.55 eV", "formation_energy_in_r2scan_ev": 6.44, "correction_included_in_hse06_ev": 0.17, "bonds_of_the_added_Mn": "O at 2.01, O at 2.02, O at 2.08, O at 2.09 Å", "atoms_with_most_spin": [{"atom": "Mn105", "spin": 4.57}], "unpaired_electrons_tried_in_either_method": [1, 3, 5], "starts": {"HSE06": 1, "r²SCAN": 17}, "largest_force_ev_per_angstrom": 0.022, "relaxed_positions_of_atoms_that_moved_over_0.15_angstrom": {"La1": [-0.36, 11.28, 6.91], "La2": [1.32, 1.35, 1.34], "La3": [11.88, 8.38, 9.93], "La4": [2.62, 1.99, 6.7], "La5": [9.33, 4.99, 5.62], "La6": [4.96, 7.7, 4.26], "La7": [1.98, 6.79, 11.13], "La8": [1.16, 7.96, 2.3], "La9": [5.42, 7.81, 13.25], "La10": [8.57, 7.03, 8.92], "La11": [2.27, 7.94, 6.63], "La12": [8.05, 1.48, 5.26], "La13": [11.52, 0.89, 11.24], "La14": [8.55, 10.15, 6.96], "La15": [5.94, 4.39, 5.67], "La17": [10.95, 11.14, 4.15], "La18": [6.79, 4.95, 2.19], "La19": [8.44, 7.96, 3.95], "La20": [11.76, 2.36, 5.77], "La21": [7.77, 1.77, 12.29], "La22": [10.12, 2.33, 2.25], "La24": [4.62, 1.67, 3.39], "La25": [5.85, 0.81, 9.13], "La26": [5.3, 10.9, 5.88], "La27": [4.08, 5.21, 8.41], "La28": [11.35, 10.05, 0.85], "La29": [2.26, 10.78, 3.91], "La30": [7.46, 11.19, 2.09], "La31": [6.62, 4.74, 10.82], "La32": [4.35, 11.34, -0.05], "La33": [5.32, 8.61, 9.27], "La34": [7.95, 8.03, 0.53], "La35": [2.46, 10.72, 9.52], "La36": [3.23, 4.51, 0.9], "La37": [2.75, 2.5, 10.22], "La38": [10.62, 4.77, 11.98], "La39": [9.2, 2.78, 8.84], "La41": [2.57, 4.85, 4.4], "O42": [13.62, 0.75, 9.92], "O43": [11.36, 10.48, 10.98], "O44": [9.14, 0.45, 3.41], "O45": [5.79, 0.74, 1.48], "O46": [4.01, 3.24, 5.34], "O47": [10.23, 0.43, 6.32], "O48": [3.84, 12.33, 10.76], "O49": [4.52, 10.61, 8.27], "O50": [10.52, 9.4, 8.07], "O51": [6.47, 8.18, 2.56], "O52": [6.55, 3.13, 3.9], "O53": [8.82, 6.29, 1.77], "O54": [1.21, 9.72, 7.81], "O55": [4.17, 4.69, 10.69], "O56": [6.84, -0.11, 10.98], "O58": [7.11, 12.09, 7.0], "O59": [11.96, 1.4, 3.71], "O60": [8.89, 4.96, 10.04], "O61": [4.22, 8.7, 14.99], "O62": [3.08, 0.12, 2.19], "O63": [1.42, 7.0, 4.46], "O64": [9.24, 3.28, 13.3], "O66": [9.23, 7.02, 6.78], "O68": [2.55, 2.92, 12.38], "O69": [7.55, 9.21, 8.91], "O70": [2.43, 6.78, 0.71], "O71": [4.03, 6.15, 6.04], "O72": [7.79, 3.45, 6.75], "O73": [9.26, 9.48, 1.97], "O75": [9.65, 8.09, 10.75], "O76": [9.87, 0.51, 9.56], "O77": [-0.58, 12.47, -0.2], "O78": [4.35, 2.41, 8.43], "O80": [8.58, 0.39, 0.32], "O81": [6.18, 6.46, 0.13], "O82": [4.45, 5.74, 2.9], "O83": [7.21, 5.93, 4.5], "O84": [11.06, 4.31, 1.36], "O85": [7.2, 2.58, 10.06], "O87": [5.38, 3.73, 0.58], "O88": [6.43, 9.81, 0.21], "O89": [-0.37, 7.54, 0.56], "O90": [3.6, 9.34, 5.35], "O91": [9.81, 3.11, 4.4], "O92": [3.71, 9.22, -1.03], "O93": [6.37, 0.13, 4.27], "O94": [11.15, 3.15, 10.36], "O95": [3.25, 7.31, 8.81], "O96": [12.32, 6.11, 10.88], "O98": [9.74, 9.45, 5.12], "O99": [2.6, 3.16, 2.7], "O100": [6.77, 9.09, 5.47], "O101": [10.64, 3.9, 7.31], "O102": [12.74, 10.21, 2.8], "O103": [10.61, 6.6, 4.26], "O104": [3.65, 0.4, 5.2], "Mn105": [10.81, 6.05, 2.33]}}]}